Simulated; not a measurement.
{"formula": "Eu2GdSbO6", "space_group": "I4/m", "property": "effective masses", "method": {"name": "r²SCAN without spin–orbit coupling or phonons, as the bare bands' conductivity masses, averaged over each edge's carriers at 300 K", "program": "The DFT code and BoltzTraP2 26.3.1", "known_error": "We have no test on magnets or on bands as narrow as its holes', whose masses depend strongly on the functional, and whose real carriers often hop as small polarons."}, "notes": ["A carrier's mass is the harmonic mean over directions.", "The distance to the next band is the least at one k-point, among the states within 0.1 eV of the edge.", "A density-of-states mass is that of one band with both spins which would hold as many carriers.", "The moments are held in their order, which a real crystal may have lost at 300 K. Another order, even of nearly the same energy, can halve or double a heavy mass.", "Values are capped at 50 mₑ. A heavier mass is only rough, and the interpolation's noise can make it far too light.", "r²SCAN puts europium's filled 4f states too high, so the holes here may be theirs where a real crystal's aren't.", "The remaining notes are on the crystal's structure and ground state.", "r²SCAN can make the volume of a compound of divalent Eu 5% too small.", "r²SCAN puts europium's filled 4f states too high, so the real gap may be much wider than r²SCAN's.", "The ground state's two gaps alone don't show whether spin–orbit coupling has inverted the bands.", "With spin–orbit coupling a gap in r²SCAN is usually too narrow, unless the bands are inverted, so it needn't be nearer the real one than the gap without.", "r²SCAN can choose the wrong magnetic order, or give one to a crystal that really has none."], "caution": "Some of these results are doubtful; see the notes after them.", "structure": {"cell": {"a": 5.822, "c": 8.432}, "sites": [["Eu", "4d", 0, 0.5, 0.25], ["Gd", "2a", 0, 0, 0], ["Sb", "2b", 0, 0, 0.5], ["O", "4e", 0, 0, 0.2649], ["O", "8h", 0.202, 0.3335, 0]], "relaxed_in": "r²SCAN", "starting_structure": "a calculated one from the Open Quantum Materials Database"}, "values": {"electron_mass_mₑ": 0.43, "electron_masses_by_direction_mₑ": {"in the ab plane": 0.44, "along c": 0.43}, "electron_density_of_states_mass_mₑ": 0.27, "effective_density_of_conduction_states_at_300_K_per_cm3": 3.6e+18, "conduction_bottom_at": "Γ", "distance_to_the_next_conduction_band_of_its_spin_eV": 0.48, "distance_to_the_conduction_bottom_of_the_other_spin_eV": 0.36, "hole_mass_mₑ": "over 50", "hole_masses_by_direction_mₑ": {"in the ab plane": "over 50", "along c": "over 50"}, "hole_density_of_states_mass_mₑ": 39, "effective_density_of_valence_states_at_300_K_per_cm3": 6.1e+21, "valence_top_at": "Γ", "distance_to_the_next_valence_band_of_its_spin_eV": 0.0, "distance_to_the_valence_top_of_the_other_spin_eV": "over 3"}, "ground_state": {"method": "r²SCAN", "program": "dft", "energy_above_hull_meV_per_atom": 104, "magnetic_order": "ferromagnetic"}, "notes_on_the_results": {"notes": ["Spin–orbit coupling, which is left out, takes much of r²SCAN's gap, so the real masses may be far from these, and even several times lighter.", "Holes, whose edge lies at Γ: 88 mₑ in the ab plane and 79 along c, with a harmonic mean of 85. Their density-of-states mass, that of one band with both spins which would hold as many carriers as all their valleys do, is 38.9 mₑ. Two bands of one spin meet at the edge, to within 5 meV. The other spin's edge lies about 3.99 eV lower.", "The gap of these bands, 0.48 eV, is well under HSE06's, 2.42, so their edges may be other states than the real ones, or have other shapes.", "The remaining notes are on the crystal's structure and ground state.", "Going by its formulas, the lowest mixture of competing phases holds more trivalent Eu than the crystal does. r²SCAN binds that ion too weakly, and so puts the crystal too low against that mixture."]}, "run_times": {"this_property": ["r²SCAN single point with band energies, 6 runs (10 atoms, 300 k-points, spin-polarised): from 14 s (bands at 24 k-points) to 38 s (bands at 320 k-points) on 16 vCPUs (Intel Xeon), summing to 2.2 min.", "BoltzTraP2, band interpolation and Boltzmann transport (10 atoms, 16 bands, 212 irreducible k-points): 21 s on 4 vCPUs (AMD EPYC).", "Together these used 36 vCPU-minutes."]}}